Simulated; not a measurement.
{"series": "A metal's adatom takes a ligand from the terrace and desorbs (the metal and its face: Ru on RuAl(110); the element that it takes: Cl; its other ligands, which are O atoms: 0; the atoms of that element on the cell's terrace: 6)", "what_changes": "the atoms of that element that it already has", "about": "These values are gathered from the members' own records, and the series may have further members that aren't given here. A pair of members is compared in the methods that have both. The methods disagree on it if two put it in opposite orders, each by more than any stated margin, and it's otherwise too close to tell if one is within that margin. Signs are counted likewise. A percentage is null where the mean size is within the margin. Agreement between methods doesn't show that they're right.", "quantities": [{"quantity": "the barrier to the ligand's uptake, from the lowest earlier minimum, in eV"}, {"quantity": "the reaction energy of the ligand's uptake, to the lowest adsorbed product found, in eV", "methods_and_checks": ["Plane-wave PAW DFT on slabs in the DFT code, with no zero-point terms. A learned potential proposed the structures, r²SCAN+rVV10 converged them, and any other method is a single point on those. This sort of step hasn't been checked against measurements. In a related check of 14 measured bonds of H, O, Cl and I atoms to metals, r²SCAN+rVV10 overbound by a mean 12% (28% in the four with a halogen), where RPBE erred by 5%. RPBE has no dispersion term, so can put a state that dispersion binds, as it does a large adsorbed molecule, far too high. The methods' agreement is therefore also counted without it."], "agreement": {"margin": 0.03, "all methods but RPBE": {"on_each_pair's_order": {"agree": 2, "disagree": 1}}, "all methods": {"on_each_pair's_order": {"agree": 2, "disagree": 1}}, "rev-vdW-DF2 against r²SCAN+rVV10": {"on_each_pair's_order": {"agree": 2, "disagree": 1}, "mean_difference": -0.0767, "mean_absolute_difference_as_percent_of_the_mean_size": 59.8}, "RPBE against r²SCAN+rVV10": {"on_each_pair's_order": {"agree": 2, "disagree": 1}, "mean_difference": 0.04, "mean_absolute_difference_as_percent_of_the_mean_size": 80.4}}}, {"quantity": "the desorption energy of the lowest adsorbed product found, in eV", "methods_and_checks": ["Plane-wave PAW DFT on slabs in the DFT code, with no zero-point terms. A learned potential proposed the structures, r²SCAN+rVV10 converged them, and any other method is a single point on those. This sort of step hasn't been checked against measurements. In a related check of 14 measured bonds of H, O, Cl and I atoms to metals, r²SCAN+rVV10 overbound by a mean 12% (28% in the four with a halogen), where RPBE erred by 5%. RPBE has no dispersion term, so can put a state that dispersion binds, as it does a large adsorbed molecule, far too high. The methods' agreement is therefore also counted without it."], "agreement": {"margin": 0.03, "all methods but RPBE": {"on_each_pair's_order": {"agree": 2, "disagree": 0, "too_close_to_tell": 1}}, "all methods": {"on_each_pair's_order": {"agree": 1, "disagree": 2}}, "rev-vdW-DF2 against r²SCAN+rVV10": {"on_each_pair's_order": {"agree": 2, "disagree": 0, "too_close_to_tell": 1}, "mean_difference": -0.14, "mean_absolute_difference_as_percent_of_the_mean_size": 3.1}, "RPBE against r²SCAN+rVV10": {"on_each_pair's_order": {"agree": 1, "disagree": 2}, "mean_difference": -2.29, "mean_absolute_difference_as_percent_of_the_mean_size": 46.7}}}, {"quantity": "the reaction energy, to the product in the gas, in eV", "methods_and_checks": ["Plane-wave PAW DFT on slabs in the DFT code, with no zero-point terms. A learned potential proposed the structures, r²SCAN+rVV10 converged them, and any other method is a single point on those. This sort of step hasn't been checked against measurements. In a related check of 14 measured bonds of H, O, Cl and I atoms to metals, r²SCAN+rVV10 overbound by a mean 12% (28% in the four with a halogen), where RPBE erred by 5%. RPBE has no dispersion term, so can put a state that dispersion binds, as it does a large adsorbed molecule, far too high. The methods' agreement is therefore also counted without it."], "agreement": {"margin": 0.03, "all methods but RPBE": {"on_each_pair's_order": {"agree": 2, "disagree": 1}}, "all methods": {"on_each_pair's_order": {"agree": 1, "disagree": 2}}, "rev-vdW-DF2 against r²SCAN+rVV10": {"on_each_pair's_order": {"agree": 2, "disagree": 1}, "mean_difference": -0.217, "mean_absolute_difference_as_percent_of_the_mean_size": 7.0}, "RPBE against r²SCAN+rVV10": {"on_each_pair's_order": {"agree": 1, "disagree": 2}, "mean_difference": -2.25, "mean_absolute_difference_as_percent_of_the_mean_size": 47.0}}}]}